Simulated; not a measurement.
{"formula": "La2Sc3Ge4", "space_group": "P2_1/c", "property": "Bader charges", "method": {"name": "r²SCAN, with Bader's analysis of the density", "program": "our DFT code", "known_error": "In our tests on over 100 crystals, our DFT code's and VASP's mean charges of an element differed by 0.01 e in the median, and by about 0.3 e at most, in perchlorates, where our DFT code's match a calculation with all the electrons."}, "notes": ["Sites are numbered by element in the order of the structure's list, and are given only where an element's atoms differ by 0.05 e or more.", "A Bader charge is not an oxidation state: in a salt it's usually smaller, and in an alloy it also counts how the atoms share the space.", "Our own script averages the atoms' charges, and gives any maximum of the density on a bond between two like atoms of a non-metal or metalloid to those atoms.", "Electrons between the atoms, as in an electride, count as an atom's unless the density has a maximum there."], "values": {"mean_charges_e": {"La": 1.38, "Sc": 1.49, "Ge": -1.81}, "charges_of_unlike_sites_e": {"Ge1": -1.85, "Ge2": -1.77}, "mean_basin_volumes_Å3": {"La": 23.2, "Sc": 12.6, "Ge": 30.6}}, "structure": {"cell": {"a": 7.633, "b": 7.69, "c": 7.478, "beta": 109.67}, "sites": [["La", "4e", 0.3073, 0.1733, 0.4345], ["Sc", "2a", 0, 0, 0], ["Sc", "4e", 0.2451, 0.6641, 0.2478], ["Ge", "4e", 0.0006, 0.1358, 0.6405], ["Ge", "4e", 0.4122, 0.545, 0.6377]], "relaxed_in": "r²SCAN", "starting_structure": "a calculated one from the Alexandria database"}, "ground_state": {"method": "r²SCAN", "program": "our DFT code", "energy_above_hull_meV_per_atom": 0, "magnetic_order": "none"}, "run_times": {"this_property": ["Our DFT code, r²SCAN single point with Bader charges (18 atoms, 240 k-points): 55 s on 16 vCPUs (Intel Xeon)."]}}